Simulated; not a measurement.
{"formula": "C32H20Co2N2O8", "space_group": "C2/m", "property": "relaxed structure and formation energy", "method": {"name": "r²SCAN+rVV10", "program": "dft", "known_error": "On molecular and organic crystals with hydrogen in our tests, none with a Hubbard U, it put 14 formation energies 0.1 eV per atom below their measured enthalpies, and made volumes 5% too small, on average. Its competing phases and elements may have used any of our builds. Put on one zero, their energies agreed within 0.13 meV per atom in nine of ten, but about one magnetic run in fifty ended in another state."}, "notes": ["The hull is built from a list of measured and predicted phases of these elements, in the same method. Most of those were relaxed by a learned potential and then loosely by DFT, which in a few left the potential's cell as it was.", "In our tests the cohesive energies of 22 transition metals missed by 0.4 eV per atom on average, and a compound carries its elements' errors in proportion.", "The formation energy leaves out zero-point energy, which matters with so much hydrogen.", "An organic compound can lie far above the hull and still keep, since its bonds change only over high barriers.", "The groups are judged by their atoms' distances, and leave out bonds to metals.", "A label such as H1 counts that element's sites, in the structure's order.", "The formation energy is relative to N₂ molecules, H₂ molecules, ferromagnetic fcc Co (lower in r²SCAN+rVV10 than its usual form), graphite and O₂ molecules.", "Our list of phases has no other structure of this formula, so none was compared.", "The gap in r²SCAN+rVV10 is typically 20 to 30% too narrow, by our tests."], "structure": {"cell": {"a": 7.279, "b": 20.285, "c": 9.33, "beta": 112.45}, "sites": [["N", "4i", 0.1409, 0, 0.1533], ["H", "4i", 0.0996, 0, 0.7807], ["H", "4i", 0.3517, 0, 0.0555], ["H", "8j", 0.0429, 0.231, 0.1172], ["H", "8j", 0.0625, 0.3943, 0.1081], ["H", "8j", 0.1859, 0.2223, 0.3989], ["H", "8j", 0.2284, 0.3297, 0.9641], ["Co", "4i", 0.3684, 0, 0.3831], ["C", "4i", 0.0546, 0, 0.8789], ["C", "4i", 0.1936, 0, 0.0305], ["C", "8j", 0.0333, 0.2016, 0.8257], ["C", "8j", 0.0448, 0.1606, 0.5855], ["C", "8j", 0.0472, 0.1974, 0.3345], ["C", "8j", 0.1727, 0.4163, 0.4019], ["C", "8j", 0.1981, 0.3675, 0.1688], ["C", "8j", 0.2089, 0.1685, 0.9102], ["C", "8j", 0.223, 0.128, 0.6698], ["O", "8j", 0.0007, 0.4347, 0.6863], ["O", "8j", 0.2397, 0.0649, 0.4592]], "relaxed_in": "r²SCAN+rVV10", "before_relaxation": {"source": "a measured one from the Crystallography Open Database", "space_group": "P-1", "cell": {"a": 7.295, "b": 9.469, "c": 11.046, "alpha": 83.44, "beta": 73.22, "gamma": 69.77}, "sites": [["N", "2i", 0.1357, 0.3537, 0.4969], ["H", "2i", 0.0089, 0.9068, 0.076], ["H", "2i", 0.0843, 0.4825, 0.816], ["H", "2i", 0.1055, 0.6916, 0.399], ["H", "2i", 0.1636, 0.6522, 0.0391], ["H", "2i", 0.2333, 0.3833, 0.0548], ["H", "2i", 0.2936, 0.6121, 0.6937], ["H", "2i", 0.3277, 0.4497, 0.3928], ["H", "2i", 0.3481, 0.1229, 0.0584], ["H", "2i", 0.4427, 0.5168, 0.115], ["H", "2i", 0.4497, 0.3624, 0.758], ["Co", "2i", 0.3535, 0.1279, 0.501], ["C", "2i", 0.0397, 0.5894, 0.8165], ["C", "2i", 0.0568, 0.6136, 0.442], ["C", "2i", 0.0971, 0.8239, 0.7387], ["C", "2i", 0.0981, 0.0954, 0.1888], ["C", "2i", 0.1201, 0.8525, 0.1096], ["C", "2i", 0.1501, 0.3305, 0.1083], ["C", "2i", 0.1621, 0.6667, 0.7428], ["C", "2i", 0.1862, 0.929, 0.1813], ["C", "2i", 0.19, 0.468, 0.439], ["C", "2i", 0.2123, 0.7013, 0.0871], ["C", "2i", 0.2183, 0.1759, 0.1104], ["C", "2i", 0.2408, 0.8969, 0.6535], ["C", "2i", 0.3436, 0.8446, 0.2345], ["C", "2i", 0.375, 0.6205, 0.1336], ["C", "2i", 0.4136, 0.9095, 0.3238], ["C", "2i", 0.4394, 0.6931, 0.2085], ["O", "2i", 0.1701, 0.0329, 0.6217], ["O", "2i", 0.3111, 0.0391, 0.3636], ["O", "2i", 0.4226, 0.8157, 0.618], ["O", "2i", 0.4343, 0.1752, 0.6418]]}}, "values": {"formation_energy_eV_per_atom": -0.232, "energy_above_hull_meV_per_atom": 205, "cohesive_energy_eV_per_atom": 5.48, "band_gap_eV": 1.58, "gap_is_direct": true, "least_direct_gap_eV": 1.58, "density_g_per_cm3": 1.77, "volume_Å3_per_atom": 9.95, "magnetic_order": "none", "list_of_orders": [{"order": "spins opposed in all of the Co–Co pairs at 2.29 Å, all at 6.52 Å, all at 7.11 Å and none at 10.65 Å (2.2 μB on Co)", "energy_meV_per_magnetic_atom": -86}, {"order": "spins opposed in all of the Co–Co pairs at 2.29 Å, all at 6.52 Å, all at 7.11 Å and all at 10.65 Å (2.2 μB on Co)", "energy_meV_per_magnetic_atom": -86}, {"order": "spins opposed in all of the Co–Co pairs at 2.29 Å, none at 6.52 Å, none at 7.11 Å and half at 10.65 Å (2.2 μB on Co)", "energy_meV_per_magnetic_atom": -84}, {"order": "spins opposed in none of the Co–Co pairs at 2.29 Å, none at 6.52 Å, all at 7.11 Å and all at 10.65 Å (2.5 μB on Co)", "energy_meV_per_magnetic_atom": 0.0}, {"order": "parallel spins (2.5 μB on Co)", "energy_meV_per_magnetic_atom": 0}], "covalent_groups_of_non_metals_per_formula_unit": {"C4H4N2": 1, "C14H8O4": 2}, "dimensions_of_bonding": 2, "is_polar": false, "nearest_neighbours_Å": {"H–C": 1.08, "C–O": 1.26, "N–C": 1.34, "C–C": 1.38, "Co–O": 1.88}, "neighbours": {"N": "2 C at 1.34 Å (116° apart) and 1 Co at 2.15 Å", "H1, H2, H3, H4, H5 and H6": "1 C at 1.08 Å", "Co": "4 O (2 at 1.88 and 2 at 1.90 Å), 1 N at 2.15 Å and 1 Co at 2.29 Å", "C1 and C2": "1 H at 1.08 Å, 1 N at 1.34 Å and 1 C at 1.39 Å (N–C–C 122°)", "C3, C5, C7 and C8": "1 H at 1.08 Å and 2 C at 1.38 to 1.40 Å (C–C–C 119 to 122°)", "C4 and C9": "3 C at 1.39 to 1.49 Å", "C6": "2 O at 1.26 and 1.27 Å (124° apart) and 1 C at 1.49 Å", "O1 and O2": "1 C at 1.26 to 1.27 Å and 1 Co at 1.88 to 1.90 Å (C–O–Co 118 to 119°)"}, "lowest_mixture_of_other_formulas": [{"formula": "C", "share_of_atoms": 0.492}, {"formula": "H2O", "space_group": "R-3", "share_of_atoms": 0.234, "formation_energy_eV_per_atom": -1.067, "structure_is_from": "the Materials Project"}, {"formula": "(NH4)2CO3·H2O", "space_group": "Pnma", "share_of_atoms": 0.133, "formation_energy_eV_per_atom": -0.855, "structure_is_from": "OQMD"}, {"formula": "NH3·H2O", "space_group": "Pbca", "share_of_atoms": 0.109, "formation_energy_eV_per_atom": -0.675}, {"formula": "Co", "share_of_atoms": 0.031}], "energy_above_that_mixture_meV_per_atom": 205}, "measured": ["The calculation began from the structure of COD 8103380 (Zeitschrift für Kristallographie - New Crystal Structures 227, 269, 2012)."], "notes_on_the_results": {"notes": ["DFT reaches this structure both by itself and after a learned potential has taken the relaxation's first steps. No distortion of lower symmetry was looked for, except any that an order of spins or orbitals brings, so the crystal may be unstable against one.", "Its volume ends 7% smaller than in the measured structure from which it began. The calculation leaves out thermal and zero-point expansion.", "The crystal's relaxation began in space group P-1 with 64 atoms in the primitive cell, and ended within 0.03 Å of the higher symmetry of space group C2/m.", "The strongest bonds, judged by their lengths, form layers, and the shortest contact between those is H–H at 2.09 Å. Between atoms other than H it is C–C at 3.61 Å.", "This is the lowest state found from 24 collinear starts. The list's distances and energies, per Co, are from rougher runs with fewer k-points, on one structure close to the final one. With the two compared states relaxed and with the full k-points, this state lies 81 meV per Co below parallel spins. The list leaves out further states, from 0.0 up.", "The band gap is direct, at Γ."]}, "run_times": {"relaxation_and_ground_state": ["The learned potential PET-OMat, first guess at the structure, which DFT may not use (64 atoms): 48 s on 4 vCPUs (AMD EPYC).", "r²SCAN+rVV10 single point, 36 runs: from 8 s (64 atoms, 12 k-points, light settings) to 51 s (64 atoms, 36 k-points, spin-polarised, light settings) on 16 vCPUs (AMD EPYC), summing to 15 min.", "r²SCAN+rVV10 relaxation, 13 runs: from 12 s (64 atoms, 18 k-points, 2 steps) to 7.2 min (64 atoms, 36 k-points, spin-polarised, 14 steps) on 16 vCPUs (AMD EPYC), summing to 29 min.", "r²SCAN+rVV10 single point with band energies, 2 runs (64 atoms, 18 k-points): 20 s (bands at 44 k-points) and 35 s (bands at 76 k-points) on 16 vCPUs (AMD EPYC).", "Together these used 12 vCPU-hours."]}}